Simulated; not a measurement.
{"formula": "K4Sc3US8", "space_group": "R-3m", "property": "electric field gradients and quadrupole couplings", "method": {"name": "r²SCAN", "program": "dft", "known_error": "In our tests on 74 crystals, none a known magnet or with a U, 83 quadrupole couplings lay typically 10% from the measured ones, but small ones can be far off, and in four salts with nearly degenerate d orbitals Fe's Mössbauer splittings were mostly 1.6 to 3 times too large."}, "notes": ["The gradients are for atoms at rest. Vzz is the tensor's principal value of largest size. A coupling is the size of eQVzz/h, for the isotope's tabulated quadrupole moment Q (Stone, IAEA, INDC(NDS)-0833, 2021). A site's number counts its element's sites in the structure's order.", "Spin–orbit coupling is left out, which can move the gradients at and beside U. In our tests it moved some heavy elements' by next to nothing, and Bi's in Bi₂Se₃ by over half.", "The gradients are those of the magnetic state, whose order, uneven filling of the orbitals or slight distortion can give a site a gradient or an asymmetry that the structure's symmetry forbids. Where it makes a site's atoms differ, the largest is given. An NQR line leaves out the hyperfine field of that order, which would split it.", "The remaining notes are on the crystal's structure and ground state.", "A partly filled 5f shell has several states in r²SCAN, and a calculation can end in one that is up to 0.1 eV per atom above the lowest, with another gap and another ranking of the magnetic orders.", "The ground state's moments on uranium are the spins alone, without the orbital moments that spin–orbit coupling brings. The real moments on uranium, and their order, may be quite different, or they may vanish.", "r²SCAN puts the filled 5f levels of uranium too high and the empty ones too low, which can close a gap, and then makes its magnetic order unreliable.", "r²SCAN can give a metal moments that are too large, or that the real one lacks, and can choose the wrong order."], "caution": "The crystal's structure or ground state is in some doubt; see the notes after the results.", "structure": {"cell": {"a": 7.814, "c": 21.868}, "sites": [["K", "3a", 0, 0, 0], ["K", "9e", 0.5, 0, 0], ["Sc", "9d", 0.5, 0, 0.5], ["U", "3b", 0, 0, 0.5], ["S", "6c", 0, 0, 0.2307], ["S", "18h", 0.1595, 0.8405, 0.1007]], "relaxed_in": "r²SCAN", "starting_structure": "a calculated one from the Alexandria database"}, "values": {"sites": {"K1": {"Vzz_1e21_V_per_m2": -2.85, "asymmetry": 0.0, "isotope": "39K", "quadrupole_coupling_size_MHz": 4.15, "highest_NQR_line_MHz": 2.08}, "K2": {"Vzz_1e21_V_per_m2": -2.27, "asymmetry": 0.11, "isotope": "39K", "quadrupole_coupling_size_MHz": 3.31, "highest_NQR_line_MHz": 1.66}, "Sc": {"Vzz_1e21_V_per_m2": 0.92, "asymmetry": 0.65, "Vzz_axis": "at 73° to its shortest bond (to S)", "isotope": "45Sc", "quadrupole_coupling_size_MHz": 4.88, "highest_NQR_line_MHz": 0.999}, "U": {"Vzz_1e21_V_per_m2": null}, "S1": {"Vzz_1e21_V_per_m2": -0.85, "asymmetry": 0.0, "isotope": "33S", "quadrupole_coupling_size_MHz": 1.43, "highest_NQR_line_MHz": 0.714}, "S2": {"Vzz_1e21_V_per_m2": -2.34, "asymmetry": 0.32, "isotope": "33S", "quadrupole_coupling_size_MHz": 3.93, "highest_NQR_line_MHz": 2.0}}}, "ground_state": {"method": "r²SCAN", "program": "dft", "energy_above_hull_meV_per_atom": 18, "magnetic_order": "ferromagnetic", "kind_of_order_is_decided_in_this_method": false}, "notes_on_the_results": {"notes": ["In 10²¹ V/m², Vzz comes out as +10.7 (asymmetry 0.00) at U. That isn't given as a value, since the f shell may be partly filled, and this calculation can't be relied on for which of its orbitals are filled.", "At K1, K2, S1 and S2, a coarser mesh of k-points may change the gradient by up to a quarter, or by 0.04 × 10²¹ V/m² where it is small.", "The remaining notes are on the crystal's structure and ground state.", "The magnetic order is undecided, since the lowest states are too close to rank with confidence.", "The ground state's bands, in r²SCAN, touch or overlap only slightly, and that functional can close a real gap.", "Spin–orbit coupling takes the ground state's density of states at the Fermi level from 0.08 to 0.10 per eV per atom."]}, "run_times": {"this_property": ["r²SCAN single point with electric field gradients, 2 runs (16 atoms, spin-polarised): 45 s (245 k-points) and 75 s (448 k-points) on 16 vCPUs (Intel Xeon)."]}}